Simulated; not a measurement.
{"formula": "RbNpBr6", "space_group": "C2/m", "property": "Bader charges", "method": {"name": "r²SCAN+rVV10, with Bader's analysis of the density", "program": "our DFT code", "known_error": "In our tests on over 100 crystals, our DFT code's and VASP's mean charges of an element differed by 0.01 e in the median, and by about 0.3 e at most, in perchlorates, where our DFT code's match a calculation with all the electrons."}, "notes": ["A Bader charge is not an oxidation state: in a salt it's usually smaller, and in an alloy it also counts how the atoms share the space.", "Our own script averages the atoms' charges, and gives any maximum of the density on a bond between two like atoms of a non-metal or metalloid to those atoms.", "The values leave out spin–orbit coupling.", "The remaining notes are on the crystal's structure and ground state.", "A partly filled 5f shell has several states in r²SCAN, and a calculation can end in one that is up to 0.1 eV per atom above the lowest, with another gap and another ranking of the magnetic orders.", "The ground state's moments on neptunium are the spins alone, without the orbital moments that spin–orbit coupling brings. The real moments on neptunium, and their order, may be quite different, or they may vanish.", "r²SCAN puts the filled 5f levels of neptunium too high and the empty ones too low, so the real gap may be much wider than r²SCAN's, as it was by 1.5 to 2 eV in our tests of three dioxides.", "r²SCAN+rVV10 can choose the wrong magnetic order, or give one to a crystal that really has none."], "caution": "The crystal's structure or ground state is in some doubt; see the notes after the results.", "structure": {"cell": {"a": 8.609, "b": 10.35, "c": 6.68, "beta": 105.29}, "sites": [["Rb", "2a", 0, 0, 0], ["Np", "2d", 0, 0.5, 0.5], ["Br", "4i", 0.2118, 0, 0.5814], ["Br", "8j", 0.1096, 0.3192, 0.7889]], "relaxed_in": "r²SCAN+rVV10", "starting_structure": "a calculated one from the Alexandria database"}, "values": {"mean_charges_e": {"Rb": 0.89, "Np": 2.14, "Br": -0.5}, "mean_basin_volumes_Å3": {"Rb": 30.6, "Np": 18.2, "Br": 39.7}}, "ground_state": {"method": "r²SCAN+rVV10", "program": "our DFT code", "energy_above_hull_meV_per_atom": 48, "magnetic_order": "antiferromagnetic"}, "notes_on_the_results": {"notes": ["The remaining notes are on the crystal's structure and ground state.", "The crystal's structure is within 0.1 Å of space group R-3m.", "The crystal's strongest bonds, judged by their lengths, formed layers before its relaxation, and now form a three-dimensional network."]}, "run_times": {"this_property": ["Our DFT code, r²SCAN+rVV10 single point with Bader charges (16 atoms, 72 k-points, spin-polarised): 66 s on 16 vCPUs (Intel Xeon)."]}}